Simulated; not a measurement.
{"formula": "CsPaPuO6", "space_group": "Imma", "property": "band gap", "method": {"name": "HSE06, without phonons or spin–orbit coupling", "program": "dft", "known_error": "We have no test on such magnets, and in our tests on four magnetic dioxides of actinides HSE06 missed the measured gap by 0.3 eV on average."}, "notes": ["Whether the gap is direct is judged in the zone of the magnetic cell, which is twice as large as the crystal's primitive cell and folds its bands.", "Spin–orbit coupling, which is left out, splits a partly filled f shell, and may change this gap markedly.", "The remaining notes are on the crystal's structure and ground state.", "Few compounds of Pa have been made, so a missing competing phase is likelier than usual.", "A partly filled 5f shell has several states in r²SCAN, and a calculation can end in one that is up to 0.1 eV per atom above the lowest, with another gap and another ranking of the magnetic orders.", "r²SCAN puts the filled 5f levels of plutonium too high and the empty ones too low, so the real gap may be much wider than r²SCAN's, as it was by 1.5 to 2 eV in our tests of three dioxides.", "r²SCAN can choose the wrong magnetic order, or give one to a crystal that really has none."], "caution": "The crystal's structure or ground state is in some doubt; see the notes after the results.", "structure": {"cell": {"a": 7.932, "b": 7.958, "c": 11.13}, "sites": [["Cs", "4e", 0, 0.25, 0.6183], ["Pa", "4a", 0, 0, 0], ["Pu", "4c", 0.25, 0.25, 0.25], ["O", "4e", 0, 0.25, 0.3109], ["O", "4e", 0, 0.25, 0.9297], ["O", "16j", 0.1983, 0.0663, 0.1277]], "relaxed_in": "r²SCAN", "starting_structure": "a calculated one from the Alexandria database"}, "values": {"band_gap_eV": 2.31, "gap_type": "indirect, but nearly direct", "least_direct_gap_eV": 2.33, "band_gap_with_spin_orbit_eV": null}, "ground_state": {"method": "r²SCAN", "program": "dft", "energy_above_hull_meV_per_atom": 54, "band_gap_eV": 0.67, "band_gap_with_spin_orbit_eV": 0.7, "magnetic_order": "antiferromagnetic"}, "notes_on_the_results": {"notes": ["HSE06 with spin–orbit coupling isn't set up here for magnets. The change that the coupling makes in r²SCAN would leave a gap of 2.34 eV, but what it does to this partly filled shell there needn't hold in HSE06.", "The remaining notes are on the crystal's structure and ground state.", "The ground state's moments on plutonium are the spins alone, without the orbital moments that spin–orbit coupling brings. The real moments on plutonium, and their order, may be quite different, or they may vanish.", "In its magnetic order, a distortion strains the crystal by up to 0.3% and shifts atoms by up to 0.07 Å, which is averaged out in the structure that is given.", "The ground state's band edges weren't searched for again with spin–orbit coupling, so its gap with that may be too wide."]}, "run_times": {"this_property": ["HSE06 single point with band energies, 2 runs (36 atoms, 15 k-points, bands at 6 k-points, spin-polarised): 11 to 23 min each on 32 vCPUs.", "PBEsol+U single point, 2 runs (36 atoms, 4 k-points, spin-polarised): 27 to 59 s each on 4 vCPUs.", "PBEsol+U search for the lowest filling of the orbitals (36 atoms, 4 k-points, spin-polarised, light settings): 3.0 min on 4 vCPUs (AMD EPYC).", "Together these used 18 vCPU-hours."]}}